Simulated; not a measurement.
{"material": "amorphous Si₄₁H₃₂C₂₇ at 2.045 g/cm³", "nominal_atomic_percent": {"C": 27.0, "H": 32.0, "Si": 41.0}, "how_its_cells_were_made": "Learned potentials (NEPs) cooled 6 melts of about 129 atoms (starting temperature 3100 to 3500 K) at 6.7 to 29 K/ps, at the stated density. Of several coolings of each, the amorphous one of lowest energy was annealed by the learned potential PET-MAD. The amorphous ones were 1 from NEP89 and 5 from the NEP fitted to PBEsol. VASP, in r²SCAN+rVV10 without spin, then relaxed each glass's atoms at 0 K. Springs hindered gas molecules from forming while it was hot. The density is an input. So fast a quench leaves far more dangling bonds than a real film has, and the composition may really crystallise or unmix.", "caution": "Some of these results are doubtful; see the notes after them.", "remarks": ["Some of these results are doubtful; see the notes after them."], "cell": "Number 1 of 6. One cell's values scatter about the glass's.", "atoms_in_the_cell": {"C": 35, "H": 42, "Si": 53}, "structure": {"method": "A learned potential's quench, last relaxed in r²SCAN+rVV10 by our DFT code.", "cubic_cell_side_angstrom": 11.658, "positions_angstrom": {"C": [[1.59, 5.26, 11.48], [2.85, 10.81, 11.32], [6.03, 0.09, 2.74], [4.72, 4.77, 11.01], [1.08, 9.34, 1.62], [6.75, 2.52, 9.61], [1.08, 2.14, 6.09], [9.96, 3.17, 1.6], [3.54, 4.98, 8.08], [0.22, 2.1, 4.87], [5.02, 0.01, 9.2], [6.93, 7.14, 11.31], [2.23, 6.86, 3.11], [7.18, 3.89, 0.58], [9.0, 6.26, 4.17], [5.89, 8.66, 9.14], [4.23, 2.07, 1.31], [4.94, 1.53, 0.18], [5.13, 4.75, 3.37], [2.86, 0.61, 3.27], [7.98, 11.08, 9.41], [4.08, 9.22, 2.25], [4.79, 2.42, 7.13], [6.76, 5.55, 8.73], [7.93, 1.02, 0.42], [7.53, 2.55, 3.22], [0.48, 6.78, 7.49], [10.27, 5.68, 4.78], [2.01, 3.11, 6.26], [1.68, 0.36, 2.64], [5.95, 10.22, 0.03], [3.05, 2.96, 1.22], [3.96, 7.85, 11.3], [8.66, 8.14, 8.7], [10.38, 6.15, 10.69]], "H": [[0.69, 4.64, 11.58], [10.79, 5.51, 9.92], [10.46, 3.22, 0.63], [10.1, 5.41, 5.82], [2.16, 2.31, 1.08], [1.62, 5.92, 0.68], [3.25, 7.95, 8.47], [0.09, 5.78, 7.68], [9.33, 6.33, 10.48], [11.09, 6.41, 4.75], [1.19, 6.54, 3.19], [2.69, 6.34, 2.27], [3.78, 6.82, 5.73], [9.53, 7.5, 8.55], [2.75, 6.55, 4.02], [2.96, 7.49, 11.56], [11.34, 7.42, 7.1], [0.87, 7.22, 8.41], [10.46, 5.67, 0.0], [2.86, 3.48, 2.16], [10.92, 7.1, 10.7], [10.6, 4.79, 4.25], [10.56, 2.55, 2.27], [4.26, 4.97, 3.99], [5.85, 5.56, 3.51], [0.47, 2.93, 4.2], [1.41, 8.73, 0.74], [11.14, 7.12, 1.8], [9.13, 6.43, 3.09], [7.82, 4.44, 11.53], [4.81, 4.74, 2.33], [1.28, 6.72, 6.75], [3.63, 5.57, 7.17], [10.82, 2.22, 5.17], [1.46, 5.87, 10.58], [9.94, 4.19, 2.02], [8.31, 3.08, 3.81], [2.1, 3.87, 5.47], [7.68, 6.51, 0.15], [2.65, 5.37, 8.59], [8.17, 5.56, 4.29], [6.78, 4.6, 1.29]], "Si": [[4.46, 10.84, 7.58], [2.38, 8.73, 2.95], [1.43, 11.12, 0.93], [8.09, 8.88, 7.01], [7.16, 7.3, 9.46], [4.16, 9.59, 0.39], [9.2, 9.33, 0.51], [9.69, 2.82, 9.52], [7.77, 3.94, 8.85], [4.33, 7.74, 9.49], [1.84, 9.72, 9.89], [5.87, 3.14, 3.92], [9.66, 11.54, 3.14], [6.28, 0.22, 0.84], [4.89, 0.86, 6.06], [3.21, 3.22, 7.66], [8.42, 11.19, 7.53], [10.73, 11.09, 7.27], [3.37, 11.36, 4.8], [8.46, 7.97, 4.84], [6.96, 8.74, 0.71], [6.22, 8.29, 4.3], [5.73, 1.55, 8.46], [2.22, 10.53, 7.71], [11.0, 8.61, 1.86], [11.57, 10.23, 5.27], [8.13, 1.21, 10.19], [2.09, 9.51, 5.4], [0.81, 0.86, 7.48], [5.1, 10.26, 3.48], [6.98, 5.56, 6.78], [5.83, 3.2, 11.15], [7.23, 1.03, 6.13], [0.22, 1.92, 9.55], [5.22, 6.51, 0.21], [3.02, 4.08, 11.33], [8.18, 2.62, 1.44], [11.28, 10.31, 9.49], [11.33, 0.3, 11.19], [4.93, 5.48, 9.24], [2.47, 2.46, 9.74], [6.27, 3.3, 6.25], [10.0, 9.35, 3.82], [5.76, 8.91, 7.29], [7.55, 0.76, 3.75], [4.63, 1.38, 2.96], [3.77, 0.61, 10.51], [9.41, 11.6, 0.84], [5.23, 7.07, 6.01], [9.15, 9.57, 9.86], [6.24, 10.38, 9.85], [5.41, 7.81, 2.23], [0.16, 0.46, 3.9]]}}, "density": {"method": "It's an input.", "g_per_cm3": 2.05}, "pressure": {"method": "The static pressure at that density, in r²SCAN+rVV10 by our DFT code.", "known_error": "It was within 1.5 GPa of VASP's in 19 films. It depends on the quench, and isn't a prediction of a deposited film's stress.", "gpa": 0.2}, "thermal_conductivity": {"method": "Calculated by the harmonic theory of Allen and Feldman, in r²SCAN+rVV10 without spin, by our plane-wave PAW DFT code. That relaxed the cell's atoms again at its volume, to 0.003 eV/Å, and found its force constants by perturbation theory, at 500 eV and the k-point (¼, ¼, ¼). They were interpolated to 4×4×4 wavevectors. The long-ranged forces of the Born charges are left out in this cell, where the filled and empty levels at that k-point, which may be a defect's, lie within 0.5 eV, and the levels there are smeared by 0.05 eV. A mode's diffusivity sums its couplings to the others by the heat flux, and we gave that sum's delta function a Gaussian's standard deviation of 1.4 meV, which is four spacings of the lower half of the modes. The modes have Bose–Einstein statistics, and the structure is frozen at every temperature. Anharmonicity, the long free paths of sound waves, any electrons' heat and a film's interfaces are left out.", "known_error": "It failed its check, and can read far too low. For 17 films of silicon nitride, silicon and carbon at room temperature, it gave a median 0.7 of the measured value, and 0.4 to 1.0 for eight in ten. It told them apart no better than one constant does. Hydrogenated silicon came out at a third of the measured value, and a bulk diamond-like carbon at under a tenth. Three carbon films read 0.8 to 1.5 at room temperature, and 0.4 to 0.9 at 100 K.", "at_300_k_w_per_m_k": 0.571, "along_x_y_and_z_at_300_k_w_per_m_k": [0.626, 0.51, 0.577], "by_temperature_w_per_m_k": {"100 K": 0.306, "150 K": 0.423, "200 K": 0.495, "250 K": 0.541, "300 K": 0.571, "400 K": 0.607, "500 K": 0.626, "600 K": 0.638}}, "notes_on_the_results": {"caution": ["Some or all of this glass's cells have partly unmixed, into domains about as wide as a cell. So the values can depend on the cell's size, and needn't be a uniform glass's."], "remarks": ["The cells together hold free molecules, which a real film might lose: 2 CH4."]}, "run_times": ["r²SCAN+rVV10 relaxation, perturbation theory and Allen–Feldman sums in our DFT code (130 atoms): 1,407 s on 16 vCPUs (AMD EPYC)."]}